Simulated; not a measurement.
{"formula": "Sr2Rh5B4", "space_group": "Fmmm", "property": "surface energy and work function", "of": {"face": "(0 0 1)", "termination": "half a plane of Rh, with Sr at 1.20 Å beneath it as cut"}, "method": {"name": "r²SCAN on a slab", "program": "dft", "known_error": "In our r²SCAN tests, work functions were 0.2 eV too low on average and up to 0.7 (37 faces of 16 crystals), and five elements' mean surface energies within 21% of measurement; compounds' are untested."}, "notes": ["The surface stress is rough: in our test on one face of a metal, it went from 0.8 to 1.9 N/m with the mesh and the thickness.", "The cut leaves half of one plane on each side, and a face that ends in a whole plane can have very different values.", "The slab is bare and stoichiometric. A learned potential (PET-OMat) chose its cut and starting positions, from which r²SCAN relaxed it. A reconstruction may have been missed, and no other thickness was tried."], "values": {"surface_energy_J_per_m2": 1.91, "work_function_eV": 3.15, "tensile_surface_stress_averaged_over_directions_N_per_m": 0.8, "outer_atoms_move_out_from_slab_middle_A": {"Rh": -0.14}}, "structure": {"cell": {"a": 5.54, "b": 10.062, "c": 11.257}, "sites": [["Sr", "8i", 0, 0, 0.3562], ["Rh", "4a", 0, 0, 0], ["Rh", "8e", 0.25, 0.25, 0], ["Rh", "8f", 0.25, 0.25, 0.25], ["B", "16m", 0, 0.1649, 0.1281]], "relaxed_in": "r²SCAN", "starting_structure": "a calculated one from the Materials Project", "slab": {"atoms": 44, "thickness_A": 11.3, "surface_cell": {"a": 5.54, "b": 10.06, "gamma": 90.0}}}, "ground_state": {"method": "r²SCAN", "program": "dft", "energy_above_hull_meV_per_atom": 1, "magnetic_order": "none"}, "notes_on_the_results": {"notes": ["The cut breaks 14.4 Rh–B (2.13 Å), 14.4 Sr–B (3.06 Å), 14.4 Sr–Rh (3.11 Å), 7.2 Rh–Rh (2.81 Å) and 7.2 Sr–Sr (3.66 Å) bonds per nm², for the two new faces together.", "Another cut of this face gives 2.08 J/m², as the mean of its two sides."]}, "run_times": {"this_property": ["The learned potential PET-OMat, first guess at the structure, which DFT may not use (11 atoms): 10 s on 4 vCPUs (AMD EPYC).", "The learned potential PET-OMat, screening and relaxations of candidate slabs, 3 runs (at most 112 atoms): from 33 s (1 face) to 4.4 min (14 faces) on 16 vCPUs (Intel Xeon), summing to 5.8 min.", "r²SCAN relaxation in a fixed cell, 5 runs (cell with vacuum): from 21 s (22 atoms, 49 k-points, 5 steps) to 2.1 min (66 atoms, 24 k-points, 6 steps) on 16 vCPUs (AMD EPYC), summing to 6.5 min.", "r²SCAN single point, 10 runs: from 16 s (11 atoms, 1,200 k-points) to 2.8 min (66 atoms, 54 k-points, cell with vacuum) on 16 vCPUs (AMD EPYC), summing to 13 min.", "Together these used 6.8 vCPU-hours.", "These runs were for 5 cuts of its faces together."]}}